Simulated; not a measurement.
{"formula": "La3In3Ga", "space_group": "C2/m", "property": "relaxed structure and formation energy", "method": {"name": "r²SCAN", "program": "dft", "known_error": "On alloys and other crystals with few anions or none in our tests, it missed measured formation enthalpies by 0.05 eV per atom and volumes by 1.5% on average. Its competing phases and elements may have used any of our builds. Put on one zero, their energies agreed within 0.13 meV per atom in nine of ten, but about one magnetic run in fifty ended in another state."}, "notes": ["The hull is built from a list of measured and predicted phases of these elements, in the same method. Most of those were relaxed by a learned potential and then loosely by DFT, which in a few left the potential's cell as it was.", "The states at the Fermi level are averaged over about 0.1 eV.", "A label such as La1 counts that element's sites, in the structure's order.", "The formation energy is relative to double hcp La, tetragonal In and α-Ga.", "Our list of phases has no other structure of this formula, so none was compared.", "r²SCAN can give a metal moments that are too large, or that the real one lacks, and can choose the wrong order."], "caution": "Some of these results are doubtful; see the notes after them.", "values": {"formation_energy_eV_per_atom": -0.657, "energy_above_hull_meV_per_atom": 45, "cohesive_energy_eV_per_atom": 3.78, "band_gap_eV": 0.0, "states_at_fermi_level_per_eV_per_atom": 0.69, "unenhanced_sommerfeld_coefficient_mJ_per_K2_per_mol_of_atoms": 1.63, "density_g_per_cm3": 6.62, "volume_Å3_per_atom": 29.79, "magnetic_order": "antiferromagnetic", "kind_of_order_is_decided_in_this_method": false, "net_moment_μB_per_formula_unit": 0.0, "dimensions_of_bonding": 3, "is_polar": false, "nearest_neighbours_Å": {"In–Ga": 2.79, "In–In": 2.94, "La–Ga": 3.34, "La–In": 3.34}, "neighbours": {"La1": "7 In at 3.34 to 3.70 Å, 3 Ga (2 at 3.42 and 1 at 3.48 Å) and 4 La (1 at 3.80, 1 at 4.09 and 2 at 4.16 Å) [1 more Ga at 4.02 Å]", "La2": "7 In (4 at 3.37, 1 at 3.40 and 2 at 3.48 Å) and 6 La at 4.07 to 4.23 Å", "La3": "2 Ga at 3.34 Å, 6 In at 3.37 to 3.49 Å and 6 La at 4.07 to 4.19 Å", "In1": "3 Ga (2 at 2.81 and 1 at 2.87 Å), 6 La at 3.41 to 3.70 Å and 3 In (1 at 3.58 and 2 at 3.70 Å)", "In2": "2 In at 2.94 and 2.96 Å (103° apart) and 7 La (4 at 3.37, 1 at 3.40 and 2 at 3.48 Å)", "In3": "1 Ga at 2.79 Å, 1 In at 2.96 Å (Ga–In–In 104°) and 7 La at 3.34 to 3.49 Å", "Ga": "4 In (1 at 2.79, 2 at 2.81 and 1 at 2.87 Å) and 5 La (2 at 3.34, 2 at 3.42 and 1 at 3.48 Å)"}, "lowest_mixture_of_other_formulas": [{"formula": "LaIn", "space_group": "I4/mmm", "share_of_atoms": 0.5, "formation_energy_eV_per_atom": -0.66, "structure_is_from": "our own calculations"}, {"formula": "La3In5", "space_group": "Cmcm", "share_of_atoms": 0.286, "formation_energy_eV_per_atom": -0.686, "structure_is_by_analogy": true}, {"formula": "LaGa2", "space_group": "P6/mmm", "share_of_atoms": 0.214, "formation_energy_eV_per_atom": -0.819, "structure_is_from": "the Materials Project"}], "energy_above_that_mixture_meV_per_atom": 45}, "structure": {"cell": {"a": 11.977, "b": 4.663, "c": 15.739, "beta": 108.41}, "sites": [["La", "4i", 0.0166, 0, 0.384], ["La", "4i", 0.1071, 0, 0.9217], ["La", "4i", 0.2372, 0, 0.2316], ["In", "4i", 0.3424, 0, 0.4598], ["In", "4i", 0.3915, 0, 0.923], ["In", "4i", 0.4794, 0, 0.7674], ["Ga", "4i", 0.2758, 0, 0.6197]], "relaxed_in": "r²SCAN", "before_relaxation": {"source": "a calculated one from the Alexandria database", "space_group": "C2/m", "cell": {"a": 11.997, "b": 4.629, "c": 15.825, "beta": 107.9}, "sites": [["La", "4i", 0.011, 0, 0.3855], ["La", "4i", 0.1115, 0, 0.9243], ["La", "4i", 0.232, 0, 0.2343], ["In", "4i", 0.3388, 0, 0.4597], ["In", "4i", 0.3927, 0, 0.9213], ["In", "4i", 0.4911, 0, 0.7694], ["Ga", "4i", 0.2814, 0, 0.6248]]}}, "notes_on_the_results": {"notes": ["DFT reaches this structure both by itself and after a learned potential has taken the relaxation's first steps. No distortion of lower symmetry was looked for, except any that an order of spins or orbitals brings, so the crystal may be unstable against one.", "The magnetic order is undecided, since the lowest states are too close to rank with confidence."]}, "run_times": {"relaxation_and_ground_state": ["The learned potential PET-MAD, first guess at the structure, which DFT may not use (14 atoms): 16 s on 4 vCPUs (AMD EPYC).", "r²SCAN single point, 2 runs (14 atoms, 25 k-points, spin-polarised): 37 to 55 s each on 4 vCPUs (Intel Xeon).", "r²SCAN single point, 43 runs: from 8 s (14 atoms, 108 k-points, light settings) to 2.5 min (28 atoms, 60 k-points, spin-polarised, light settings) on 16 vCPUs, summing to 25 min.", "r²SCAN relaxation, 5 runs: from 24 s (14 atoms, 36 k-points, spin-polarised, 4 steps) to 3.0 min (28 atoms, 150 k-points, spin-polarised, 8 steps) on 16 vCPUs (AMD EPYC), summing to 6.0 min.", "r²SCAN single point with band energies (28 atoms, 150 k-points, bands at 106 k-points, spin-polarised): 2.6 min on 16 vCPUs (AMD EPYC).", "Together these used 9.2 vCPU-hours."]}}